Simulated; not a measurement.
{"formula": "Y2Ir3Zn", "space_group": "R-3m", "property": "plasma frequency and Fermi velocity", "method": {"name": "r²SCAN", "program": "The DFT code and BoltzTraP2 26.3.1", "known_error": "In our tests on 28 metals, its plasma frequencies missed the measured ones by 13% in the median and were mostly too high, most of all in the magnets Fe and FeSn, at 1.7 and 2.6 times the measured."}, "notes": ["BoltzTraP2 interpolated the bands from 580 irreducible k-points. The sums over the Fermi surface are at 300 K, without spin–orbit coupling. The plasma frequency is Drude's, unscreened. All electrons are taken to have one mean free path λ, which isn't calculated. Correlations that make electrons heavier are left out."], "caution": "The crystal's structure or ground state is in some doubt; see the notes after the results.", "values": {"plasma_frequency_eV": 3.7, "rms_fermi_velocity_1e5_m_per_s": 3.86, "resistivity_times_mean_free_path_1e-16_ohm_m2": 14.7, "lowest_plasma_frequency_eV": 3.51, "highest_plasma_frequency_eV": 4.07, "resistivity_times_mean_free_path_along_best_axis_1e-16_ohm_m2": 13.9, "resistivity_times_mean_free_path_along_worst_axis_1e-16_ohm_m2": 15.2}, "structure": {"cell": {"a": 5.498, "c": 12.183}, "sites": [["Y", "6c", 0, 0, 0.3733], ["Ir", "9d", 0.5, 0, 0.5], ["Zn", "3a", 0, 0, 0]], "relaxed_in": "r²SCAN", "starting_structure": "a calculated one from the Alexandria database"}, "ground_state": {"method": "r²SCAN", "program": "dft", "energy_above_hull_meV_per_atom": 27, "magnetic_order": "none"}, "notes_on_the_results": {"notes": ["The plasma frequency is 3.51 eV in the ab plane and 4.07 along c, with a root mean square of 3.70. On their own k-mesh, these sums have 0.62 states per eV and atom at the Fermi level.", "The resistivity times λ is 15.2 × 10⁻¹⁶ Ω m² in the ab plane and 13.9 along c, with a harmonic mean of 14.7.", "The remaining notes are on the crystal's structure and ground state.", "Spin–orbit coupling takes the ground state's density of states at the Fermi level from 0.64 to 0.79 per eV per atom. So large a change may come from a sharp peak, and is then unreliable."]}, "run_times": {"this_property": ["r²SCAN single point with band energies, 2 runs (6 atoms, 484 k-points): 10 s (bands at 85 k-points) and 15 s (bands at 231 k-points) on 4 vCPUs (AMD EPYC).", "r²SCAN single point with band energies, 3 runs (6 atoms, 484 k-points): from 8 s (bands at 580 k-points) to 10 s (bands at 320 k-points) on 16 vCPUs (AMD EPYC), summing to 28 s.", "BoltzTraP2, band interpolation and Boltzmann transport, 3 runs (6 atoms, 7 bands): from 3 s (85 irreducible k-points) to 4 s (580 irreducible k-points) on 4 vCPUs (Intel Xeon), summing to 11 s.", "Together these used 9.9 vCPU-minutes."]}}